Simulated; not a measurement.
{"material": "amorphous SiO₂/largely crystalline HfO₂ with an oxide layer of 75% Zr and 25% Pb", "family": "dipole layers between amorphous silica and largely crystalline hafnia", "design": {"dopant": "Zr", "codopant": "Pb", "share": 25}, "added_cations_1e14_per_cm2": {"Pb": 1.81, "Zr": 5.44}, "method": "Learned potentials made this structure. NEP89 quenched the two films, and PET-MAD relaxed them, and then, with every mass set to 25 u, melted the middle of the stack at 5000 K, held it at 3200 K for 4.5 ps, cooled it to 1400 K in 9 ps and then to 100 K, and relaxed it. r²SCAN at 500 eV (PAW, Γ point, dipole correction) then relaxed it for up to 12 steps, towards 0.12 eV/Å. Atoms tagged 0 stayed where the potentials put them, and those tagged 2 moved as one body. The undoped stacks' and crystalline oxides' values were calculated beforehand in the DFT code, with the same PAW files. A threshold shift is the vacuum step of a blank, which is the same stack with a layer of HfO₂, less this stack's.", "check_against_measurements": "This method missed its check: for six elements, differences between mean shifts were 0.32 V off, where 0.25 was allowed and predicting no change gives 0.44. That supports a large change's direction, and not its size. The other quantities are unchecked. No measured shift was compared for Pb. No measured shift was compared for Zr.", "limits": "There is no silicon channel, gate metal or fixed charge, and the layer was put at the interface by hand. The potentials have no explicit long-range electrostatics. PET-MAD's energies favour large dipoles more than r²SCAN's do, so it probably exaggerates differences between layers. The slab's free faces can set its gap. The melt's height is fixed by an assumed volume for each oxide, which the added thickness mostly repeats.", "note": "This is one small glass. Its step scatters from glass to glass by 0.6 to 1.2 V, depending on the layer, so only the mean of many is a prediction. A state's shares are as the DFT code divides it among the atoms, and another division would give other shares.", "zero_of_the_shifts": "The blank only adds HfO₂ to HfO₂, which should shift nothing, yet its vacuum step lies 0.26 ± 0.05 V from that of the stack with no layer, for an unknown cause. So the zero of these shifts is unsure by about that much, and those from the blank were mostly more negative than the measured ones. This layer's mean shift is negative from the blank and positive from the stack with no layer, so the calculation doesn't show which way it moves a threshold.", "threshold_shift_of_all_cells_V": {"mean": -0.246, "standard_error": 0.059, "cells": 128, "mean_from_the_stack_with_no_layer": 0.019}, "r2SCAN": {"vacuum_step_hafnia_less_silica_eV": -0.849, "slab_gap_eV": 4.328, "highest_filled_state_shares": {"Si": 0.0, "O": 0.94, "Hf": 0.04, "Zr": 0.01, "Pb": 0.02}, "lowest_empty_state_shares": {"Si": 0.01, "O": 0.38, "Hf": 0.24, "Zr": 0.34, "Pb": 0.03}, "threshold_shift_V": -1.233, "largest_force_left_eV_per_angstrom": 1.949, "dopants": {"Pb": {"effective_coordination_number": 3.65, "oxygen_bond_angstrom": 2.351, "share_of_its_oxygens_on_Si": 0.25, "share_of_its_oxygens_on_Hf": 0.62}, "Zr": {"effective_coordination_number": 5.64, "oxygen_bond_angstrom": 2.091, "share_of_its_oxygens_on_Si": 0.34, "share_of_its_oxygens_on_Hf": 0.66}}, "Si_O_Si_bridges": 43, "oxygens_on_one_Si": 10, "O_O_bonds": 0}, "structure_from_the_learned_potentials": {"cell_angstrom": [10.5, 10.5, 29.0], "elements": "Si Si Si O O Si O Si O O O O O Si O Si O Si O O O Si O O Si O O O O O Si Si Si O Si Si O Si O O O O Si O Si O O O O O Si Si O O O Si Si O O O Si O O Si O O O O O O O O Hf O O O Hf O O O O O O O O O O O Hf Hf O O O O Hf O Hf Hf Hf Hf Hf O O O O Hf O Hf O Hf Hf O O O O Hf O O Hf O Hf Hf Hf O O Hf Hf O Hf Hf O O O O Hf O O O O O O O O O Zr O Zr Zr O Zr O O O Zr Pb O O Zr O O Pb O O O O O", "tags": "1000001001111010101000100000111111001100000110100011111111101111011010001222122122122221111112211121212112121222112111222112211122122121112212211111111111111111111111", "positions_angstrom": [[4.734, 6.524, 11.733], [4.351, 6.326, 8.718], [2.448, 8.462, 7.87], [2.838, 4.144, 6.03], [7.627, 9.33, 5.172], [5.653, 1.527, 7.619], [5.122, 0.778, 8.925], [7.677, 0.293, 5.866], [6.146, 0.677, 6.3], [10.263, 4.072, 12.639], [7.31, 0.596, 13.78], [3.988, 6.316, 10.288], [3.928, 7.713, 12.489], [7.079, 5.138, 5.972], [7.57, 10.325, 11.173], [1.261, 4.443, 6.279], [1.573, 3.584, 10.288], [0.442, 7.311, 6.22], [4.206, 9.744, 10.836], [1.574, 8.473, 6.486], [0.241, 3.421, 5.478], [9.214, 2.897, 5.794], [7.832, 4.778, 11.781], [8.537, 1.519, 5.135], [8.112, 7.9, 5.802], [5.745, 7.101, 8.56], [7.882, 7.853, 7.423], [10.353, 6.924, 7.671], [9.571, 3.823, 10.027], [7.826, 9.748, 17.892], [0.062, 7.506, 9.186], [9.015, 10.043, 10.447], [7.769, 6.37, 11.417], [0.396, 6.073, 9.966], [7.291, 6.694, 8.412], [4.309, 4.074, 6.708], [3.927, 10.141, 13.55], [7.328, 1.099, 12.23], [3.362, 9.729, 8.218], [4.557, 2.524, 7.02], [8.149, 4.062, 5.41], [8.451, 0.153, 7.284], [8.473, 1.536, 8.152], [9.465, 8.652, 9.679], [3.8, 0.113, 9.526], [7.405, 5.312, 7.564], [1.438, 8.367, 9.147], [3.285, 7.091, 7.784], [7.002, 2.208, 8.222], [9.685, 7.836, 5.368], [3.545, 9.26, 12.239], [9.087, 3.698, 11.629], [8.056, 6.498, 9.802], [5.017, 3.026, 14.719], [8.511, 2.215, 11.974], [0.776, 10.388, 12.521], [2.061, 2.246, 11.075], [9.19, 0.88, 9.505], [9.902, 9.855, 11.839], [4.376, 4.826, 8.142], [3.929, 9.727, 15.155], [6.275, 6.959, 11.583], [0.977, 1.379, 11.949], [0.468, 4.474, 9.467], [0.984, 4.418, 7.899], [2.72, 1.238, 9.975], [1.947, 9.393, 12.024], [9.368, 2.627, 7.392], [3.034, 2.776, 12.226], [7.318, 6.586, 5.237], [1.026, 5.926, 5.642], [5.529, 4.662, 5.782], [1.313, 9.953, 19.722], [3.824, 6.431, 22.042], [6.311, 1.185, 23.801], [3.824, 9.931, 22.044], [6.572, 2.938, 19.727], [6.353, 6.432, 21.844], [1.106, 6.427, 21.865], [2.658, 3.16, 17.787], [6.31, 4.683, 23.799], [3.512, 1.178, 23.862], [5.4, 9.256, 15.55], [8.751, 8.179, 23.865], [1.066, 4.678, 23.822], [6.311, 8.188, 23.794], [9.08, 2.924, 22.05], [2.555, 1.119, 19.431], [6.519, 9.942, 19.661], [3.855, 8.11, 18.58], [5.203, 3.184, 18.152], [10.45, 4.704, 20.182], [7.999, 3.085, 18.198], [6.353, 9.938, 21.84], [2.363, 6.428, 23.445], [2.538, 8.078, 20.094], [1.36, 6.406, 19.798], [1.132, 3.219, 16.451], [10.198, 1.176, 22.345], [9.04, 1.199, 18.188], [7.604, 9.93, 23.429], [2.575, 6.374, 17.943], [1.108, 9.93, 21.864], [8.051, 6.469, 18.154], [0.279, 6.729, 14.361], [2.362, 2.927, 23.444], [8.787, 7.243, 12.297], [10.195, 4.676, 22.347], [7.733, 8.246, 19.919], [7.604, 6.429, 23.432], [2.362, 9.929, 23.445], [9.08, 9.927, 22.048], [0.88, 1.385, 15.951], [0.077, 1.174, 20.25], [6.355, 2.928, 21.842], [1.416, 2.754, 19.758], [2.698, 8.67, 15.419], [7.738, 1.121, 19.76], [7.603, 2.926, 23.431], [3.511, 8.178, 23.861], [4.942, 4.681, 22.326], [3.936, 4.744, 18.56], [6.621, 6.487, 19.719], [1.108, 2.923, 21.863], [3.826, 2.93, 22.046], [9.198, 8.224, 18.411], [4.284, 1.249, 17.856], [5.156, 4.686, 20.202], [4.941, 8.182, 22.323], [4.943, 1.181, 22.325], [5.209, 8.148, 20.19], [1.067, 8.18, 23.822], [8.75, 4.676, 23.863], [5.966, 1.187, 16.777], [10.196, 8.179, 22.347], [7.671, 4.739, 20.018], [3.393, 0.473, 16.133], [2.299, 9.358, 17.987], [1.067, 1.18, 23.822], [8.753, 1.175, 23.864], [4.926, 9.841, 18.346], [9.081, 6.428, 22.053], [3.51, 4.68, 23.86], [5.246, 1.264, 20.049], [9.186, 4.751, 18.562], [8.564, 1.201, 16.288], [0.888, 6.353, 16.286], [7.176, 10.268, 15.651], [10.446, 8.244, 20.115], [1.248, 9.925, 16.261], [5.963, 1.889, 11.905], [8.174, 8.623, 15.029], [0.04, 6.506, 18.284], [4.84, 3.206, 12.868], [1.523, 5.275, 13.006], [0.449, 9.938, 14.065], [10.174, 4.714, 16.605], [9.592, 8.251, 13.835], [10.483, 8.27, 16.438], [5.126, 6.43, 18.258], [6.9, 3.084, 15.921], [2.475, 4.633, 19.943], [4.669, 5.171, 12.559], [0.056, 2.801, 18.247], [10.425, 10.135, 18.184], [1.925, 4.76, 15.385]]}, "structure_after_r2SCAN": {"cell_angstrom": [10.5, 10.5, 29.0], "elements": "Si Si Si O O Si O Si O O O O O Si O Si O Si O O O Si O O Si O O O O O Si Si Si O Si Si O Si O O O O Si O Si O O O O O Si Si O O O Si Si O O O Si O O Si O O O O O O O O Hf O O O Hf O O O O O O O O O O O Hf Hf O O O O Hf O Hf Hf Hf Hf Hf O O O O Hf O Hf O Hf Hf O O O O Hf O O Hf O Hf Hf Hf O O Hf Hf O Hf Hf O O O O Hf O O O O O O O O O Zr O Zr Zr O Zr O O O Zr Pb O O Zr O O Pb O O O O O", "tags": "1000001001111010101000100000111111001100000110100011111111101111011010001222122122122221111112211121212112121222112111222112211122122121112212211111111111111111111111", "positions_angstrom": [[4.779, 6.423, 11.733], [4.351, 6.326, 8.718], [2.448, 8.462, 7.87], [2.838, 4.144, 6.03], [7.627, 9.33, 5.172], [5.653, 1.527, 7.619], [5.222, 0.706, 8.904], [7.677, 0.293, 5.866], [6.146, 0.677, 6.3], [10.39, 4.124, 12.644], [7.327, 0.728, 13.764], [4.036, 6.195, 10.293], [3.86, 7.609, 12.377], [7.079, 5.138, 5.972], [7.619, 10.413, 11.202], [1.261, 4.443, 6.279], [1.755, 3.721, 10.221], [0.442, 7.311, 6.22], [4.326, 9.625, 10.702], [1.574, 8.473, 6.486], [0.241, 3.421, 5.478], [9.214, 2.897, 5.794], [7.974, 4.845, 11.794], [8.537, 1.519, 5.135], [8.112, 7.9, 5.802], [5.745, 7.101, 8.56], [7.882, 7.853, 7.423], [10.353, 6.924, 7.671], [9.688, 3.808, 10.052], [8.01, 9.863, 17.402], [0.034, 7.539, 9.17], [9.025, 10.074, 10.41], [7.831, 6.416, 11.411], [0.399, 6.112, 9.955], [7.291, 6.694, 8.412], [4.309, 4.074, 6.708], [4.427, 9.928, 13.375], [7.343, 1.216, 12.219], [3.362, 9.729, 8.218], [4.557, 2.524, 7.02], [8.149, 4.062, 5.41], [8.451, 0.153, 7.284], [8.473, 1.536, 8.152], [9.417, 8.688, 9.607], [3.88, 0.094, 9.488], [7.405, 5.312, 7.564], [1.422, 8.388, 9.141], [3.285, 7.091, 7.784], [7.002, 2.208, 8.222], [9.685, 7.836, 5.368], [3.692, 9.195, 12.119], [9.198, 3.749, 11.652], [8.076, 6.505, 9.785], [4.706, 2.996, 15.068], [8.551, 2.289, 11.98], [0.863, 10.579, 12.296], [2.168, 2.336, 10.964], [9.204, 0.914, 9.49], [10.03, 9.834, 11.709], [4.376, 4.826, 8.142], [4.053, 9.643, 14.959], [6.3, 6.923, 11.605], [0.905, 1.488, 11.548], [0.529, 4.514, 9.458], [0.984, 4.418, 7.899], [2.913, 1.315, 9.936], [2.139, 9.647, 11.986], [9.368, 2.627, 7.392], [3.004, 2.704, 12.286], [7.318, 6.586, 5.237], [1.026, 5.926, 5.642], [5.529, 4.662, 5.782], [1.877, 10.401, 19.141], [4.443, 6.93, 21.453], [6.93, 1.684, 23.212], [4.443, 10.43, 21.455], [7.079, 3.406, 19.106], [6.972, 6.93, 21.255], [1.725, 6.926, 21.276], [3.076, 3.708, 17.201], [6.929, 5.182, 23.21], [4.131, 1.676, 23.273], [5.289, 9.081, 15.898], [9.37, 8.678, 23.276], [1.685, 5.177, 23.232], [6.93, 8.687, 23.205], [9.7, 3.423, 21.461], [3.056, 1.615, 18.69], [6.914, 10.46, 19.127], [4.474, 8.63, 17.855], [5.641, 3.59, 17.606], [11.058, 5.186, 19.566], [8.43, 3.608, 17.37], [6.972, 10.437, 21.251], [2.982, 6.927, 22.856], [3.188, 8.572, 19.464], [1.977, 6.947, 19.203], [1.574, 3.809, 15.851], [10.817, 1.675, 21.756], [9.648, 1.816, 17.622], [8.223, 10.428, 22.84], [3.145, 6.838, 17.32], [1.727, 10.428, 21.275], [8.576, 6.939, 17.612], [0.635, 7.126, 13.853], [2.982, 3.426, 22.856], [8.857, 7.356, 12.189], [10.814, 5.175, 21.758], [8.331, 8.678, 19.527], [8.223, 6.928, 22.843], [2.982, 10.427, 22.856], [9.699, 10.426, 21.459], [1.15, 1.892, 15.625], [0.663, 1.679, 19.646], [6.974, 3.426, 21.253], [1.947, 3.297, 19.174], [2.691, 8.702, 15.011], [8.294, 1.608, 19.032], [8.222, 3.424, 22.842], [4.13, 8.677, 23.272], [5.561, 5.18, 21.736], [4.495, 5.25, 17.967], [7.191, 6.952, 19.157], [1.727, 3.422, 21.274], [4.445, 3.429, 21.457], [9.658, 8.651, 17.983], [4.544, 1.851, 17.053], [5.758, 5.173, 19.6], [5.56, 8.681, 21.734], [5.562, 1.68, 21.736], [5.814, 8.642, 19.534], [1.686, 8.679, 23.233], [9.369, 5.174, 23.274], [6.341, 1.393, 16.333], [10.816, 8.678, 21.758], [8.261, 5.144, 19.403], [3.532, 0.613, 15.562], [2.567, 9.623, 17.38], [1.686, 1.679, 23.233], [9.372, 1.674, 23.274], [5.111, 10.55, 18.056], [9.7, 6.927, 21.464], [4.129, 5.179, 23.271], [5.86, 1.791, 19.643], [9.743, 5.248, 17.948], [8.897, 1.223, 15.876], [1.527, 7.051, 15.729], [7.309, 10.206, 15.572], [11.07, 8.71, 19.593], [1.365, 10.4, 15.827], [5.936, 2.004, 12.041], [8.104, 8.602, 14.684], [0.611, 7.046, 17.713], [4.732, 3.168, 13.16], [1.608, 5.546, 12.541], [0.515, 10.324, 13.849], [10.688, 5.248, 16.048], [9.713, 8.488, 13.656], [10.573, 8.676, 15.828], [5.69, 6.9, 17.696], [7.414, 2.993, 15.247], [3.083, 5.149, 19.375], [4.73, 5.099, 12.622], [0.506, 3.367, 17.714], [10.775, 10.54, 17.684], [2.382, 5.306, 14.779]]}, "run_times": ["melt and quench of 2 cells with the learned potential PET-MAD, 64 runs (166 atoms): 2,293 to 5,320 s each on 4 vCPUs (AMD EPYC, Intel Xeon).", "r²SCAN relaxation, 128 runs (166 atoms): 128 to 1,080 s each on 16 vCPUs (AMD EPYC, Intel Xeon).", "HSE06 single point, 4 runs (166 atoms): 468 to 737 s each on 16 vCPUs (AMD EPYC, Intel Xeon)."]}